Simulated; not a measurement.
{"formula": "Ba3AgZn", "space_group": "C2/m", "property": "electric field gradients and quadrupole couplings", "method": {"name": "r²SCAN", "program": "dft", "known_error": "These runs use the DFT code's usual PAW data, as the ground state did."}, "notes": ["The gradients are for atoms at rest. Vzz is the tensor's principal value of largest size. A coupling is the size of eQVzz/h, for the isotope's tabulated quadrupole moment Q (Stone, IAEA, INDC(NDS)-0833, 2021). A site's number counts its element's sites in the structure's order.", "The remaining notes are on the crystal's structure and ground state.", "r²SCAN can give a metal moments that are too large, or that the real one lacks, and can choose the wrong order."], "caution": "Some of these results are doubtful; see the notes after them.", "values": {"sites": {"Ba1": {"Vzz_1e21_V_per_m2": 4.42, "asymmetry": 0.29, "isotope": "137Ba", "quadrupole_coupling_size_MHz": 25.2, "highest_NQR_line_MHz": 12.8}, "Ba2": {"Vzz_1e21_V_per_m2": 3.17, "asymmetry": 0.66, "isotope": "137Ba", "quadrupole_coupling_size_MHz": 18.1, "highest_NQR_line_MHz": 9.67}, "Ba3": {"Vzz_1e21_V_per_m2": 1.3, "asymmetry": 0.7, "isotope": "137Ba", "quadrupole_coupling_size_MHz": 7.45, "highest_NQR_line_MHz": 4.02}, "Ag": {"Vzz_1e21_V_per_m2": -4.17, "asymmetry": 0.16}, "Zn": {"Vzz_1e21_V_per_m2": -4.3, "asymmetry": 0.74, "Vzz_axis": "along b", "isotope": "67Zn", "quadrupole_coupling_size_MHz": 12.7, "highest_NQR_line_MHz": 3.5}}}, "structure": {"cell": {"a": 19.394, "b": 4.532, "c": 10.204, "beta": 100.42}, "sites": [["Ba", "4i", 0.0599, 0, 0.3413], ["Ba", "4i", 0.2182, 0, 0.6942], ["Ba", "4i", 0.3998, 0, 0.0468], ["Ag", "4i", 0.4317, 0, 0.4036], ["Zn", "4i", 0.2307, 0, 0.0393]], "relaxed_in": "r²SCAN", "starting_structure": "a calculated one from the Alexandria database"}, "ground_state": {"method": "r²SCAN", "program": "dft", "energy_above_hull_meV_per_atom": 43, "magnetic_order": "ferrimagnetic", "kind_of_order_is_decided_in_this_method": false}, "notes_on_the_results": {"notes": ["At Ba1, Ba2, Ba3 and Ag, a coarser mesh of k-points may change the gradient by up to a quarter, or by 0.04 × 10²¹ V/m² where it is small.", "The gradients are those of the magnetic state, whose order, uneven filling of the orbitals or slight distortion can give a site a gradient or an asymmetry that the structure's symmetry forbids. Where it makes a site's atoms differ, the largest is given. Vzz runs from −4.30 to −4.12 at Zn, from +4.07 to +4.42 at Ba1, from +3.04 to +3.17 at Ba2 and from −0.97 to +1.30 at Ba3. An NQR line leaves out the hyperfine field of that order, which would split it.", "The remaining notes are on the crystal's structure and ground state.", "The magnetic order is undecided, since a rougher run with opposed spins, which are slight within the atomic spheres, ended near or below parallel spins and wasn't followed up.", "In its magnetic order, a distortion shifts atoms by up to 0.01 Å, which is averaged out in the structure that is given."]}, "run_times": {"this_property": ["r²SCAN single point with electric field gradients (10 atoms, 972 k-points, spin-polarised): 9.1 min on 16 vCPUs (Intel Xeon).", "r²SCAN single point with electric field gradients on a coarser k-mesh as a check (10 atoms, 540 k-points, spin-polarised): 6.3 min on 16 vCPUs (Intel Xeon).", "Together these used 4.1 vCPU-hours."]}}